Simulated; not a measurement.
{"material": "amorphous Hf₇₀Y₂₂Sr₈ oxide", "nominal_atomic_percent": {"Hf": 24.91, "O": 64.41, "Sr": 2.85, "Y": 7.83}, "how_its_cells_were_made": "The learned potential PET-MAD-S 1.6 cooled 6 melts of about 101 atoms (starting temperature 4100 to 4500 K) at 90 to 99 K/ps, with its pressure corrected to DFT's, to 45% of their starting temperature, and then to 300 K in a few ps. VASP, in r²SCAN+rVV10 without spin, then relaxed each glass's atoms and volume at 0 K. Springs kept the hot anions from pairing. So fast a quench leaves more disorder than a real glass has, and the composition may really crystallise or unmix.", "cells": 6, "density": {"method": "The volume that VASP's r²SCAN+rVV10 gave after the learned potential's quench.", "known_error": "It was 4% from the measured density (root mean square) in 45 oxide glasses and dense films.", "g_per_cm3": 8.18}, "thermal_conductivity": {"method": "Calculated by the harmonic theory of Allen and Feldman, in r²SCAN+rVV10 without spin, by our plane-wave PAW DFT code. That relaxed each cell's atoms again at its volume, to 0.003 eV/Å, and found its force constants by perturbation theory, at 500 eV and Γ. They were interpolated to 4×4×4 wavevectors, with the long-ranged forces of the Born charges. A mode's diffusivity sums its couplings to the others by the heat flux, and we gave that sum's delta function a Gaussian's standard deviation of 1 to 1.1 meV, which is four spacings of the lower half of the modes. The modes have Bose–Einstein statistics, and the structure is frozen at every temperature. Anharmonicity, the long free paths of sound waves, any electrons' heat and a film's interfaces are left out.", "known_error": "It usually reads low, and it failed its check on films. For about 55 bulk oxide glasses at room temperature, it gave a median 0.8 of the measured value, and 0.65 to 1.1 for eight in ten. About a quarter of those were measured as diffusivities, which we multiplied by our own heat capacities. For 19 oxide and nitride films the median was 0.8 too, but that range was 0.5 to 1.6, and it predicted the changes between one laboratory's films no better than assuming none. In–Zn and In–Ga–Zn oxides read 0.45 to 0.75, and no oxide of Hf or Zr could be checked. Other temperatures are nearly unchecked, and the cold values can be much lower still, as Si₃N₄'s was at 100 K.", "numerical_tests": "In tests on three to fourteen oxide cells each, other k-points, a higher cutoff or HSE06 moved the value at 300 K by under 2%. Twice the atoms moved Al₂O₃'s by 2%, and SiO₂'s by −1 ± 8%. VASP's force constants, with our own sum, agreed within 3% in two cells.", "cautions": ["Some of these results are doubtful; see the notes after them."], "at_300_k_w_per_m_k": 0.807, "its_standard_error_over_the_cells": 0.007, "by_cell_at_300_k_w_per_m_k": {"1": 0.803, "2": 0.831, "3": 0.782, "4": 0.805, "5": 0.814, "6": 0.81}, "thermal_diffusivity_at_300_k_mm2_per_s": 0.328, "by_temperature_w_per_m_k": {"100 K": 0.417, "150 K": 0.566, "200 K": 0.676, "250 K": 0.753, "300 K": 0.807, "400 K": 0.874, "500 K": 0.911, "600 K": 0.933}, "notes_on_the_results": {"cautions": ["In cell 2, the Bragg reflections are near or over our limit for a glass, so there may be some crystalline order.", "In cells 4 and 5, some interpolated modes away from Γ are imaginary, and are left out."]}}, "minimum_thermal_conductivity": {"method": "Cahill and Pohl's formula, for comparison, with the speeds of sound from Voigt's averages of VASP's r²SCAN+rVV10 elastic constants. For those a learned potential proposed how the ions follow a strain.", "known_error": "For about 75 oxides and nitrides, the value at 300 K was a median 1.0 times the measured one, and 0.7 to 1.6 for eight in ten. Such cells' Young's moduli average about a fifth under the measured ones, so the speeds are probably a tenth low.", "longitudinal_and_transverse_speeds_km_per_s": [4.62, 2.36], "at_300_k_w_per_m_k": 0.86, "at_high_temperature_w_per_m_k": 0.94}, "thermodynamics": {"method": "Our harmonic sums over the same r²SCAN+rVV10 modes of our DFT code, at constant volume.", "known_error": "They weren't checked against measurements. They leave out anharmonicity, expansion, the glass transition and the configurational entropy.", "heat_capacity_j_per_g_k": {"100 K": 0.132, "150 K": 0.194, "200 K": 0.241, "250 K": 0.276, "300 K": 0.301, "400 K": 0.333, "500 K": 0.351, "600 K": 0.361}, "vibrational_entropy_at_300_k_j_per_k_and_mole_of_atoms": 21.3, "zero_point_energy_mev_per_atom": 64.1}, "vibrations": {"method": "Our sums over the same harmonic r²SCAN+rVV10 modes and Allen–Feldman diffusivities of our DFT code, with the cells pooled. A participation ratio is 1 where all atoms share a mode's energy equally.", "known_error": "They weren't checked against measurements. In four cells of various glasses, VASP's wavenumbers agreed within about 5 cm⁻¹ (root mean square). So small a cell describes the lowest band poorly, and overstates a localised mode's participation ratio.", "columns": ["per cent of the modes", "their mean diffusivity in mm²/s", "per cent of the conductivity at 300 K", "their mean participation ratio at Γ", "per cent of the infrared intensity at Γ, by the Born charges of every cell"], "by_wavenumber_per_cm": {"0 to 50": [2.1, 0.796, 6.5, 0.2, 0.2], "50 to 100": [8.8, 0.462, 15.8, 0.25, 1.0], "100 to 150": [11.1, 0.377, 16.0, 0.27, 2.1], "150 to 200": [9.5, 0.337, 11.9, 0.33, 3.8], "200 to 250": [8.4, 0.263, 7.9, 0.36, 7.5], "250 to 300": [7.5, 0.27, 6.9, 0.35, 13.3], "300 to 350": [6.6, 0.29, 6.2, 0.33, 14.8], "350 to 400": [6.8, 0.288, 5.9, 0.33, 15.3], "400 to 450": [7.1, 0.299, 6.0, 0.32, 12.4], "450 to 500": [7.0, 0.283, 5.2, 0.31, 8.7], "500 to 550": [6.4, 0.274, 4.2, 0.29, 7.5], "550 to 600": [5.4, 0.258, 3.0, 0.27, 5.8], "600 to 650": [4.0, 0.245, 1.9, 0.24, 2.8], "650 to 700": [3.3, 0.245, 1.4, 0.22, 1.7], "700 to 750": [3.2, 0.182, 0.9, 0.18, 1.4], "750 to 800": [1.9, 0.106, 0.3, 0.11, 1.0], "800 to 850": [0.8, 0.053, 0.1, 0.05, 0.7], "850 to 900": [0.1, 0.026, 0.0, 0.03, 0.0]}}, "dielectric_response": {"method": "Perturbation theory in r²SCAN+rVV10 by our DFT code, on a shifted 2×2×2 mesh, with the ions' part from the harmonic modes at Γ. One soft mode can dominate that part in a cell, so these are medians over every cell.", "known_error": "These weren't themselves checked against measurements. In 356 oxide cells both constants were a median 2% above those of a method in VASP, whose static constant erred by about 25% against measured oxides. That one was 1.6 to 1.8 times too high for five of nine films with much La or Zr, and only 0.4 to 0.6 of the four highest measured constants, those of Nb₂O₅, SrTa₂O₆, LaLuO₃ and a bismuth borate.", "electronic_dielectric_constant": 4.15, "static_dielectric_constant": 20.5, "mean_born_charges_e": {"Hf": 4.85, "O": -2.47, "Sr": 2.64, "Y": 3.86}}, "run_times": ["r²SCAN+rVV10 relaxation, perturbation theory with a field and Allen–Feldman sums in our DFT code, 6 runs (99 to 101 atoms): 779 to 860 s each on 16 vCPUs (AMD EPYC)."]}